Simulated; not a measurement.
{"formula": "YFe2Ga", "space_group": "Pmma", "property": "magnetocrystalline anisotropy and orbital moments", "method": {"name": "r²SCAN with spin–orbit coupling, in the projected form, by second variation, summed by tetrahedra, without the spins' canting", "program": "dft", "known_error": "On 20 ferromagnetic metals in our tests, given their measured structures and orders, it had the measured easy direction for 16 and the anisotropy constant within a factor of two for 10, but another order can reverse its sign. r²SCAN has no unique form for spins that can tilt. On 60 random magnets with small cells, in the DFT code but with smearing, older PAW data and coarser k-meshes, the spin–orbit part in its multicollinear form, which we trust less, differed from the projected form's by a median of 21%, and had the other sign for 6."}, "notes": ["The anisotropy field is 2K/M, the magnetic hardness is √(K/μ₀M²), and the bound on the energy product is for a coercivity as large as that field.", "The anisotropy is for 0 K, and includes the dipolar energy. We haven't tested the orbital moments against measurements.", "An element's sites are numbered as they come in the structure.", "The remaining notes are on the crystal's structure and ground state.", "r²SCAN puts the magnetic metals Cr, Fe and Co too low in energy beside many of their compounds, so one that has been made can seem unstable, most of all where that element is among its competing phases.", "r²SCAN can give a metal moments that are too large, or that the real one lacks, and can choose the wrong order."], "values": {"anisotropy_constant_MJ_per_m3": 0.65, "anisotropy_energy_meV_per_magnetic_atom": 0.14, "easy_axis": "c", "hard_axis": "b", "direction_is_clear_of_the_k_point_error": true, "anisotropy_field_T": 2.2, "magnetic_hardness_parameter": 1.24, "bound_on_the_energy_product_kJ_per_m3": 106, "spin_magnetisation_T": 0.73, "orbital_moments_μB": {"spins along c": {"Y": -0.004, "Fe1": 0.049, "Fe2": 0.047, "Ga": 0.0}, "spins along a": {"Y": -0.005, "Fe1": 0.045, "Fe2": 0.047, "Ga": -0.003}}}, "structure": {"cell": {"a": 5.022, "b": 3.951, "c": 6.903}, "sites": [["Y", "2e", 0.25, 0, 0.3181], ["Fe", "2b", 0, 0.5, 0], ["Fe", "2e", 0.25, 0, 0.9038], ["Ga", "2f", 0.25, 0.5, 0.6732]], "relaxed_in": "r²SCAN", "starting_structure": "a calculated one, made by putting other elements into a structure from the Materials Project or the Crystallography Open Database and relaxing it with the learned potential PET-OMat"}, "ground_state": {"method": "r²SCAN", "program": "dft", "energy_above_hull_meV_per_atom": 87, "magnetic_order": "ferromagnetic"}, "notes_on_the_results": {"notes": ["Spin–orbit coupling is added to the collinear state by second variation. In r²SCAN the spin moments within atomic spheres are Y −0.18, Fe1 2.51, Fe2 2.53, Ga −0.07 μB.", "The easiest direction is c. Spins along a cost 0.138 meV per magnetic atom more, and along b, the hardest, 0.350. The barrier between the first two is K = 0.65 MJ/m³, to within about 0.01 from the k-points and how they are summed.", "In meV per magnetic atom, the energy along a less that along c is made of +0.227 from spin–orbit coupling in second variation with smearing, +0.002 from removing the smearing and −0.091 from the dipolar fields between the atoms (without a sample's shape). Half the change in each element's spin–orbit energy is Y −0.006, Fe +0.210, Ga +0.020. That splits what two elements cause together equally between them, and would add up to the first part if second order were exact.", "Orbital moments are means over a site's atoms, projected on orthogonalised (Löwdin) atomic orbitals, in second variation, and positive where parallel to the atom's spin.", "The dipolar part is summed over the spin density of the run without spin–orbit coupling. It leaves out each atom's field on itself, taking an atom to be all the points that lie nearest to it. With touching spheres as the atoms, it would be −0.090 meV per magnetic atom, in place of −0.091.", "In its projected form, r²SCAN sees the spin density only along the direction that is being tested, so a tilt of the spins away from that direction has no exchange field. Symmetry lets the spins cant when they lie along some of these directions. The projected form leaves out the energy of that canting, which can exceed the whole anisotropy, and reverse its sign.", "The finest k-mesh has 2,880 points. The directions' energies are summed on it by tetrahedra, which have no smearing but converge more slowly with the k-mesh. The density, the spin and orbital moments and the elements' shares have a Gaussian smearing of 0.1 eV. The PAW data and the cutoff, of 561 eV, are the defaults of the DFT code."]}, "run_times": {"this_property": ["r²SCAN single point (8 atoms, 360 k-points, spin-polarised): 46 s on 4 vCPUs (Intel Xeon).", "NumPy and SciPy, dipolar sum over the spin density: 6 s on 4 vCPUs (Intel Xeon).", "r²SCAN single point with force-theorem magnetic anisotropy, continued from the converged state (8 atoms, 360 k-points, 2,880-point k-mesh for the non-self-consistent bands, spin-polarised): 9.8 min on 4 vCPUs (Intel Xeon).", "Together these used 43 vCPU-minutes."]}}